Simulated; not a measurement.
{"formula": "BaNiRhZn", "space_group": "R3m", "property": "orbital make-up of the electronic states", "method": {"name": "r²SCAN, with Löwdin's projections of the states", "program": "our DFT code", "known_error": "In our tests on 61 crystals, our DFT code and VASP agreed within 0.05 eV on a centre and 1 point on a share nine times in ten, but another choice of orbitals often changes a share by 10 to 60% of itself, and typically moves a centre by 0.1 eV, or by 0.3 for an early metal's d and 0.7 for a metal's p."}, "notes": ["Our DFT code projects the states on free atoms' orbitals, made orthogonal by Löwdin's method, and our own script averages over energy, so counts and shares are approximate.", "A shell's centre is the mean energy of the middle 80% of its filled states, over all its element's atoms, and its marks are the means around their 10% and 90% points. Its count includes its share of the bonds, so a formally empty shell has one too.", "In our tests against measurement (in arXiv:1505.05245 and arXiv:2007.11150), r²SCAN put the d states of Zn and Cd 1.6 to 3.2 eV too high.", "Energies are from the Fermi level, and states are counted down to −12 eV, or −17 for Ba 5p and Zn 3d. A shell may have gaps between its marks, so its centre is a mean and needn't be a level. Weight in a distant band can pull a mark far out, and the centre too.", "Densities of states are of both spins, and are converged to about 5%, except beside narrow peaks and in dips. Those at the Fermi level are averaged over about 0.1 eV, so beside a steep edge they take in its tail.", "The rest of the states lies in shells that aren't named, such as most elements' outer s, or in no orbital, as between the atoms. Most metals' empty p shells aren't projected on, so their neighbours' counts and shares take in part of that weight.", "The empty d shell of Ba is projected on for the shares, and not for the counts.", "The d shell of Ba is wide enough to take in part of the neighbours' states, so its weight at the Fermi level can be too high.", "These states are calculated without spin–orbit coupling, which would split Ba 5p."], "caution": "The crystal's structure or ground state is in some doubt; see the notes after the results.", "values": {"filled_shells": {"Ba 5p": {"electrons_per_atom": 6.0, "centre_eV": -13.86, "lower_mark_eV": -14.1, "upper_mark_eV": -13.7}, "Ni 3d": {"electrons_per_atom": 9.0, "centre_eV": -1.65, "lower_mark_eV": -3.0, "upper_mark_eV": -0.6}, "Rh 4d": {"electrons_per_atom": 8.8, "centre_eV": -2.3, "lower_mark_eV": -4.0, "upper_mark_eV": -0.8}, "Zn 3d": {"electrons_per_atom": 10.0, "centre_eV": -7.24, "lower_mark_eV": -7.4, "upper_mark_eV": -7.0}}, "states_at_the_fermi_level_per_eV_per_atom": 0.55, "mean_states_per_eV_per_atom_in_ranges_from_the_fermi_level": {"−1.5 to 0 eV": 1.22, "−0.3 to 0 eV": 0.51, "0 to 0.3 eV": 0.65, "0 to 1.5 eV": 0.65}, "shares_at_the_fermi_level_percent": {"Ni 3d": 35, "Rh 4d": 30, "Ba 5d": 12, "Zn 3d": 1, "the rest": 23}, "states_at_the_fermi_level_per_eV_per_atom_of_its_element": {"Ba 5d": 0.27, "Ni 3d": 0.77, "Rh 4d": 0.65, "Zn 3d": 0.013}}, "structure": {"cell": {"a": 4.332, "c": 16.336}, "sites": [["Ba", "3a", 0, 0, 0], ["Ni", "3a", 0, 0, 0.1761], ["Rh", "3a", 0, 0, 0.8202], ["Zn", "3a", 0, 0, 0.4976]], "relaxed_in": "r²SCAN", "starting_structure": "a calculated one from the Alexandria database"}, "ground_state": {"method": "r²SCAN", "program": "our DFT code", "energy_above_hull_meV_per_atom": 29, "magnetic_order": "ferromagnetic", "kind_of_order_is_decided_in_this_method": false}, "notes_on_the_results": {"notes": ["Within 1.5 eV of the Fermi level the density of states, per eV and atom and averaged over about 0.1 eV, is highest (1.89) at −1.40 eV. Within 1.5 eV of the Fermi level it is lowest (0.48) at −0.15 eV.", "The remaining notes are on the crystal's structure and ground state.", "The magnetic order is undecided, since the lowest states are too close to rank with confidence. DFT often gives a metal weak moments that the real one lacks, so this one's may not be real."]}, "run_times": {"this_property": ["Our DFT code, r²SCAN single point with density of states, 2 runs (4 atoms, 10×10×10 k-mesh, 18×18×18 k-mesh for the density of states, spin-polarised): 47 to 53 s each on 16 vCPUs (AMD EPYC).", "Of these, the runs added for the analysis of the shells (methods run: r²SCAN) used 14 vCPU-minutes.", "Of these, the runs added for the analysis of the Fermi level (methods run: r²SCAN) used 13 vCPU-minutes.", "A calculation may also rest on runs that weren't added for it."]}}